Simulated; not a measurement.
{"formula": "HfZr3O8", "space_group": "I-42m", "property": "core-level shift in X-ray photoemission", "of": {"line": "O 1s", "reference": "IrO₂, in space group 136"}, "method": {"name": "r²SCAN without spin–orbit coupling, with a core electron taken out of one atom in a supercell of 96 atoms, and the valence electrons relaxed (ΔSCF). Our own script subtracts the reference crystal's result", "program": "VASP 6.6.1, with our DFT code and pydefect 0.10.1 for a charged supercell's images", "known_error": "In our tests on 16 lines of oxides with a gap, 11 shifts were 0.4 to 1.5 eV above the measured ones, by 1.1 on average, and the others, which were Ti's and those of the narrow-gap Bi₂O₂Se, were up to 0.8 below them."}, "notes": ["The hole leaves the supercell charged. The screening part includes a correction of +0.40 eV for its periodic images, with the electrons' permittivity of 4.6 to 5.2 that our DFT code gives in r²SCAN.", "Counted from the valence band's top, as the known error's measurements of such crystals are too, a shift tells as much of that top as of the atom's charge. Counted from the Fermi level, as most spectra are, the line would lie higher by up to that top's real distance from the conduction band. The top is r²SCAN's, whose error differs between kinds of state, so a small shift between two crystals with unlike tops may be the functional's.", "The sites of O are numbered as the structure lists them, and a value without a site is the mean over its atoms.", "A positive shift is a higher binding energy than the reference's. The initial-state part is from the level's depth in the ground state, and the screening part is positive where the hole is screened less well than in the reference. Satellites, vibrations and surfaces are left out.", "The level's depth is from the crystal's own cell, and the screening part from two runs of the supercell with the same settings, with the hole and without. There the hole's atom is a species of its own, and the others may have softer PAW files.", "The reference was calculated at its measured structure.", "The remaining notes are on the crystal's structure and ground state.", "The gap in r²SCAN is typically 20 to 30% too narrow, by our tests."], "structure": {"cell": {"a": 5.084, "c": 10.444}, "sites": [["Hf", "2a", 0, 0, 0], ["Zr", "2b", 0, 0, 0.5], ["Zr", "4d", 0, 0.5, 0.25], ["O", "8i", 0.2487, 0.2487, 0.098], ["O", "8i", 0.2501, 0.2501, 0.8487]], "relaxed_in": "r²SCAN", "starting_structure": "an ordered model of a disordered alloy, made by putting other elements into a structure from the Materials Project or the Crystallography Open Database and relaxing it with the learned potential PET-OMat"}, "values": {"binding_energy_from_the_valence_band_top_eV": 527.64, "binding_energy_shift_eV": -2.36, "initial_state_part_eV": -3.86, "screening_part_eV": 1.49, "binding_energy_from_the_valence_band_top_by_site_eV": {"O1": 527.65, "O2": 527.63}, "binding_energy_shift_by_site_eV": {"O1": -2.35, "O2": -2.37}, "initial_state_part_by_site_eV": {"O1": -3.87, "O2": -3.84}, "screening_part_by_site_eV": {"O1": 1.51, "O2": 1.47}, "counted_from": "the valence band's top", "reference_counted_from": "the Fermi level"}, "ground_state": {"method": "r²SCAN", "program": "our DFT code", "energy_above_hull_meV_per_atom": 32, "magnetic_order": "none"}, "run_times": {"this_property": ["Our DFT code, r²SCAN DFPT permittivity and Born charges with their ground state (12 atoms, 75 k-points, further k-points of its own for the field's response): 16 s on 4 vCPUs (AMD EPYC).", "pydefect, image-charge correction: 2 s on 4 vCPUs (AMD EPYC).", "Its runs, timed or not, include those on its reference."]}}